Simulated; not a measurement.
{"subject": "Diffusion of one C adatom on bare InP(110)", "series": ["Adatoms on bare InP(110), in which the adatom changes", "C adatoms on bare faces of compounds and semiconductors, in which the substrate changes"], "substrate": "The cell has In₃₀P₃₀ and one adatom, in 12.49 × 11.77 Å at 90°, and is 24.3 Å high. The slab was cut from the bulk crystal, with 5 atomic layers and a bare, relaxed back. The lowest 2 are held. Its lattice constants are r²SCAN+rVV10's. The clean slab was relaxed in each semilocal method, also from one random shake, which found nothing lower by over 0.02 eV.", "method": {"r²SCAN+rVV10": "Plane-wave PAW in the DFT code, with a cutoff of 450 eV (the middle of a smooth one), 2 × 2 k-points shifted off Γ, Gaussian smearing of 0.01 eV extrapolated to zero, and a dipole correction. Spin is collinear, with a free moment. Each site and saddle is converged to 0.03 eV/Å on DFT's own forces, and each saddle's DFT curvature along its path is negative or nearly zero, unless a doubt says otherwise. Forces had an SCF tolerance of 1e-6 eV an atom, which is looser than the default. Each energy had the default, and the program's search for lower electronic states.", "rev-vdW-DF2": "Converged in the same way in the same cell, with a cutoff of 420 eV. Its points began at r²SCAN+rVV10's, and it had no search of its own for other sites or paths.", "PBEsol": "Converged in the same way in the same cell, with a cutoff of 420 eV. r²SCAN+rVV10's points didn't give its barriers, so it had a search of its own, from those paths.", "HSE06+D3(BJ)": "Single points on r²SCAN+rVV10's structures, at 420 eV, with the search for lower electronic states. D3 has its published weights, under which its coefficients can jump along a path, so the barriers are HSE06's without it. Only each route's highest saddle was repeated.", "search": "The learned potential PET-MAD-S v1.6.0 and then PET-OMat-S v1.0.0, corrected to this case's 192 r²SCAN+rVV10 points, proposed the structures. From 17 unlike places it found 16 sites and traced 42 paths between sites. Exchange with the surface's atoms isn't covered. Every energy here is DFT's, but which sites a saddle joins, and the stability of each point in other directions, rest on that corrected potential. Its last rounds also let routes stop at minima beneath the surface that lie above the lowest site, and those then count among its sites.", "left_out": "The energies have no zero-point or thermal part, and no spin–orbit coupling. The cell is neutral, and the surface has no defects but those named."}, "known_errors": ["Against 87 measured barriers on flat faces, mostly of metals, r²SCAN+rVV10's median error is 26% (0.08 eV), more often too high than too low, which misses our mark of 20%. Between cases that share an adatom or a substrate and differ by over 0.1 eV, it has the right order in 169 of 186 pairs, with a mean error of 47% of the mean difference. The measurements have errors too, and those of different laboratories sometimes differ severalfold. Only 9 of them aren't on metals (Ge(001), Si(001), TiO2(110), graphene), and there the median error is 31% (0.09 eV), or 26% in PBEsol.", "Against 26 measured adsorption energies of metal atoms, nearly all on metals, r²SCAN+rVV10's median error is 26% (0.53 eV; always guessing the measured median gives 15%), and it binds too strongly in 21. That misses our mark of 10%.", "A harder search from other starts, begun on another potential, was made for 19 random cases of this sort (4 slower ones, on the less symmetric faces above all, had not ended, and may do worse). It changed 1 of 18 barriers by over 0.03 eV (+0.12 eV), and 3 more had a value in only one of the searches. Rearranged structures are only met by chance, and it met one over 0.1 eV below the usual search's lowest in 4 of those cases. In one its lowest site was 0.1 eV (3%) lower.", "Thicker or wider slabs of this sort weren't tried with an adatom."], "meanings": "An adsorption energy is from the clean slab and the free atom, and is negative where the atom binds. A barrier for hopping is the highest saddle on the lowest route that was found from the adatom's lowest site to a copy of it, less that site's energy. A structure counts as rearranged, and not as a site, if an atom of the slab has left its place, or if the adatom lies over 2 Å below where it would touch the slab from above (by covalent radii).", "doubts": ["Some of these results are doubtful; see the notes after them."], "energies_eV": {"barrier for hopping, in the easiest direction": {"r²SCAN+rVV10": 1.124, "rev-vdW-DF2": 0.853, "PBEsol": 1.368, "HSE06": 1.312}, "barrier for hopping, in any other direction": {"r²SCAN+rVV10": 1.387, "rev-vdW-DF2": 1.366, "PBEsol": 1.476, "HSE06": 1.517}, "adsorption energy": {"r²SCAN+rVV10": -3.978, "rev-vdW-DF2": -4.33, "PBEsol": -5.046, "HSE06+D3(BJ)": -3.938}, "adsorption energy in the rearranged structure": {"r²SCAN+rVV10": -4.637}}, "agreement_between_methods": ["The barrier for hopping spans 0.515 eV among these 4 methods, or 44% of their mean size.", "The adsorption energy spans 1.108 eV among these 4 methods, or 26% of their mean size.", "They agree on the sign of each energy that more than one of them gives."], "routes_in_r²SCAN+rVV10": {"barrier for hopping, in the easiest direction": "The route runs along the [1-10] chains. On the corrected potential the route has 2 moves, of 3.8 and 0.4 Å, and advances by (-4.2, 0.0) Å.", "barrier for hopping, in any other direction": "The route runs across the [1-10] chains. On the corrected potential the route has 11 moves, of 2.7, 1.0, 1.3, 0.0, 1.8, 0.7, 0.7, 1.1, 1.4, 1.3 and 2.7 Å, and advances by (0.0, -5.9) Å. It stops at a minimum beneath the surface. A move of under 0.3 Å is the surface's own rearrangement, such as a dimer's flip."}, "sites_and_saddles_in_r²SCAN+rVV10": {"lowest site": {"nearest_neighbours_A": "1 P at 1.69, 1 In at 2.20, 1 In at 2.22", "height_over_the_clean_slab's_outermost_atom_A": 0.12, "most_displaced_atom_of_the_slab": "P, by 0.89 Å", "adatom's_Bader_charge_e": -1.53, "adatom's_Hirshfeld_moment_muB": 0.0, "highest_filled_and_lowest_empty_level_at_the_sampled_k_points_from_the_vacuum_eV": {"r²SCAN+rVV10": [-4.93, -3.96], "HSE06+D3(BJ)": [-5.08, -3.64]}, "atoms_around_the_adatom_A": "C 0.00 0.00 0.00; P 0.48 1.60 -0.25; In -2.06 -0.48 -0.63; In 2.09 -0.65 -0.37; In -0.32 2.54 -2.51; P 1.93 -2.13 -2.44; P -2.23 -2.17 -2.49; P 4.08 0.90 -0.02"}, "saddle of the hop in the easiest direction": {"energy_over_the_lowest_site_eV": 1.124, "nearest_neighbours_A": "1 P at 1.69, 1 In at 2.21", "height_over_the_clean_slab's_outermost_atom_A": -0.29, "most_displaced_atom_of_the_slab": "In, by 1.97 Å, with its neighbours 1 C at 2.21, 1 P at 2.85, 1 P at 2.86 Å", "adatom's_Bader_charge_e": -1.17, "adatom's_Hirshfeld_moment_muB": 0.0, "highest_filled_and_lowest_empty_level_at_the_sampled_k_points_from_the_vacuum_eV": {"r²SCAN+rVV10": [-5.28, -4.08], "HSE06+D3(BJ)": [-5.41, -3.85]}, "adatom's_rough_share_of_the_motion_along_the_path": 0.26, "atoms_around_the_adatom_A": "C 0.00 0.00 0.00; P 1.33 1.05 0.01; In -1.39 -1.49 0.87; P -0.72 -1.88 -1.87; P -2.58 1.05 0.29; In 1.37 2.52 -2.14; In 3.62 -0.19 -0.38; In -2.68 2.29 -1.92; In -0.71 -0.56 -4.03; In 1.28 -3.44 -1.93"}, "saddle of the hop in another direction": {"energy_over_the_lowest_site_eV": 1.387, "place": "beneath the surface", "nearest_neighbours_A": "1 P at 1.78, 1 In at 2.11, 1 In at 2.24", "height_over_the_clean_slab's_outermost_atom_A": -2.72, "most_displaced_atom_of_the_slab": "P, by 0.54 Å", "adatom's_Bader_charge_e": -1.36, "adatom's_Hirshfeld_moment_muB": 0.0, "highest_filled_and_lowest_empty_level_at_the_sampled_k_points_from_the_vacuum_eV": {"r²SCAN+rVV10": [-5.22, -4.3], "HSE06+D3(BJ)": [-5.43, -4.06]}, "adatom's_rough_share_of_the_motion_along_the_path": 0.34, "atoms_around_the_adatom_A": "C 0.00 0.00 0.00; P -0.08 -1.62 0.74; In -0.90 0.13 -1.90; In -0.23 0.63 2.14; P 1.52 1.27 -1.48; In 1.78 2.86 0.55; P -2.86 1.61 -1.67; In 1.91 -3.18 0.65; In -2.25 -3.02 0.42; P 1.90 1.74 2.86; In -2.47 2.91 0.56; In 3.64 -0.12 -1.62; P -2.44 1.66 2.78; P -0.51 -1.56 -3.74"}, "other site 1, beneath the surface": {"energy_over_the_lowest_site_eV": 0.016, "place": "beneath the surface", "nearest_neighbours_A": "1 P at 1.83, 1 P at 1.85, 1 In at 2.18, 1 In at 2.49", "height_over_the_clean_slab's_outermost_atom_A": -2.72, "most_displaced_atom_of_the_slab": "In, by 1.18 Å, with its neighbours 1 C at 2.18, 1 P at 2.46, 1 P at 2.49, 1 P at 3.07, 1 In at 3.26, 1 In at 3.30 Å", "adatom's_Bader_charge_e": -1.65, "adatom's_Hirshfeld_moment_muB": 0.0, "highest_filled_and_lowest_empty_level_at_the_sampled_k_points_from_the_vacuum_eV": {"r²SCAN+rVV10": [-5.36, -3.97]}, "atoms_around_the_adatom_A": "C 0.00 0.00 0.00; P -1.04 1.50 0.10; P 0.59 -0.80 -1.55; In 1.57 0.57 1.40; In -0.84 -1.61 1.72; In -1.33 -2.48 -1.69; In -3.34 0.49 0.44; P 1.20 -1.07 3.23; P -3.38 -0.94 -1.70; P 3.26 2.14 0.54; In 0.82 0.49 -3.82; In -1.15 3.43 -1.68; In 2.80 -2.34 -1.61; P -1.08 -3.83 0.44; In -0.86 3.48 1.81; P -3.04 -0.69 2.66"}, "rearranged structure": {"energy_over_the_lowest_site_eV": -0.659, "nearest_neighbours_A": "1 P at 1.67, 1 In at 2.19, 1 In at 2.22", "height_over_the_clean_slab's_outermost_atom_A": -0.64, "most_displaced_atom_of_the_slab": "P, by 1.48 Å, with its neighbours 1 C at 1.67, 1 In at 2.52 Å", "adatom's_Bader_charge_e": -1.63, "adatom's_Hirshfeld_moment_muB": 0.0, "highest_filled_and_lowest_empty_level_at_the_sampled_k_points_from_the_vacuum_eV": {"r²SCAN+rVV10": [-5.08, -3.83]}, "atoms_around_the_adatom_A": "C 0.00 0.00 0.00; P -0.38 -1.05 1.25; In -0.40 1.45 -1.59; In 2.03 -0.90 -0.12; In -2.73 -1.24 0.36; P 1.79 -2.83 -1.70; P -0.33 0.13 -3.78; P 1.68 3.01 -1.64; P 3.95 0.41 0.70; P -2.44 -2.79 -1.65"}}, "in_the_other_searches": {"PBEsol": {"lowest site": {"nearest_neighbours_A": "1 P at 1.76, 1 P at 1.77, 1 In at 2.05", "size_of_the_adatom's_moment_muB": 0.0}, "saddle of the easiest hop": {"nearest_neighbours_A": "1 P at 1.74, 1 In at 2.16, 1 In at 2.21", "size_of_the_adatom's_moment_muB": 0.0}}}, "clean_surface": {"band_edges_on_a_Γ_centred_2x2_mesh_from_the_vacuum_eV": {"r²SCAN+rVV10": [-5.41, -4.07], "HSE06+D3(BJ)": [-5.6, -3.91]}, "the_same_at_the_k_points_of_the_adatom's_runs,_which_can_miss_the_edges": {"r²SCAN+rVV10": [-5.66, -3.79], "HSE06+D3(BJ)": [-5.86, -3.61]}}, "free_atom": {"moment_muB": {"r²SCAN+rVV10": 2.0, "rev-vdW-DF2": 2.0, "PBEsol": 2.0, "HSE06+D3(BJ)": 2.0}}, "notes_on_the_results": {"doubts": ["In r²SCAN+rVV10 another search's lowest site relaxed into a rearranged structure, 0.15 eV under its own. So its barriers are those of a metastable adatom.", "In rev-vdW-DF2 another search's lowest site relaxed into a rearranged structure, 0.21 eV under its own. So its barriers are those of a metastable adatom.", "r²SCAN+rVV10 converged on a lower saddle than the one given, which the search's last paths don't include, so it may have missed a lower route.", "r²SCAN+rVV10 converged on a lower minimum than the one given, which the search's last paths don't include, so it may have missed a lower site.", "The search met a structure in which the atom has gone beneath the surface, or displaced or reacted with its atoms, and which is 0.66 eV lower in r²SCAN+rVV10 and 0.22 eV lower in PBEsol. So any barriers are those of a metastable adatom, and the barrier to that structure, which wasn't calculated, may be lower.", "In r²SCAN+rVV10 and PBEsol a path between sites that is lower than the hop leads down into a rearranged structure, on the corrected potential. It wasn't counted as a hop, so the atom may well sink or react before it hops, and no rates are given.", "The saddle of the hop in another direction lies beneath the surface.", "At the other site 1, beneath the surface an atom far from the adatom has moved by 0.5 Å, so its energy probably depends on the cell's size."]}, "run_times": ["r²SCAN+rVV10 relaxation of a clean slab (60 atoms): 77 s on 16 vCPUs (AMD EPYC).", "search for sites and paths on the learned potential PET-MAD-S v1.6.0 (61 atoms): 598 s on 8 vCPUs (Intel Xeon).", "r²SCAN+rVV10 single points that steer the search in the DFT code, 37 runs (61 atoms): 67 to 496 s each on 16 vCPUs (AMD EPYC, AMD EPYC 9755, Intel Xeon, Intel Xeon 6975P-C).", "search for sites and paths on the learned potential PET-OMat-S v1.0.0, corrected to the DFT points so far, 9 runs (61 atoms): 143 to 1,296 s each on 8 vCPUs (AMD EPYC, Intel Xeon).", "r²SCAN+rVV10 points that settle a minimum, and its search for lower states, in the DFT code, 8 runs (61 atoms): 323 to 1,158 s each on 16 vCPUs (AMD EPYC, Intel Xeon).", "r²SCAN+rVV10 points that settle a saddle, and its search for lower states, in the DFT code, 16 runs (61 atoms): 157 to 1,318 s each on 16 vCPUs (AMD EPYC, Intel Xeon).", "search for sites and paths on the learned potential PET-OMat-S v1.0.0, corrected to the DFT points so far, 10 runs (61 atoms): 579 to 2,563 s each on 16 vCPUs (AMD EPYC, Intel Xeon).", "r²SCAN+rVV10 single point of a clean slab, with the search for lower states, in the DFT code (60 atoms): 274 s on 16 vCPUs (Intel Xeon).", "r²SCAN+rVV10 states of a free atom in the DFT code (1 atoms): 32 s on 8 vCPUs (AMD EPYC).", "r²SCAN+rVV10 single point of a clean slab, for its band edges, in the DFT code (60 atoms): 9 s on one H200.", "rev-vdW-DF2 relaxation of a clean slab, 2 runs (60 atoms): 17 to 62 s each on 16 vCPUs (AMD EPYC).", "rev-vdW-DF2 single point of a clean slab, with the search for lower states, in the DFT code (60 atoms): 73 s on 16 vCPUs (AMD EPYC).", "rev-vdW-DF2 states of a free atom in the DFT code (1 atoms): 68 s on 8 vCPUs (AMD EPYC).", "rev-vdW-DF2 points that settle a minimum, and its search for lower states, in the DFT code, 2 runs (61 atoms): 480 s each on 16 vCPUs (Intel Xeon).", "rev-vdW-DF2 points that settle a saddle, and its search for lower states, in the DFT code, 2 runs (61 atoms): 143 to 340 s each on 16 vCPUs (AMD EPYC, Intel Xeon).", "PBEsol relaxation of a clean slab, 2 runs (60 atoms): 11 to 44 s each on 16 vCPUs (AMD EPYC).", "PBEsol single point of a clean slab, with the search for lower states, in the DFT code (60 atoms): 38 s on 16 vCPUs (AMD EPYC).", "PBEsol states of a free atom in the DFT code (1 atoms): 39 s on 8 vCPUs (AMD EPYC).", "PBEsol points that settle a minimum, and its search for lower states, in the DFT code, 5 runs (61 atoms): 65 to 283 s each on 16 vCPUs (AMD EPYC, AMD EPYC 9755, Intel Xeon, Intel Xeon 6975P-C).", "PBEsol points that settle a saddle, and its search for lower states, in the DFT code, 11 runs (61 atoms): 220 to 728 s each on 16 vCPUs (Intel Xeon, Intel Xeon 6975P-C, Intel Xeon Platinum 8259CL, Intel Xeon Platinum 8488C).", "PBEsol single points that steer the search in the DFT code, 32 runs (61 atoms): 64 to 511 s each on 16 vCPUs (AMD EPYC, AMD EPYC 9755, Intel Xeon, Intel Xeon 6975P-C, Intel Xeon Platinum 8259CL, Intel Xeon Platinum 8488C).", "PBEsol single points that steer the search in the DFT code, 4 runs (61 atoms): 14 to 23 s each on one H100.", "PBEsol points that settle a saddle, and its search for lower states, in the DFT code, 4 runs (61 atoms): 25 to 53 s each on one H100.", "HSE06+D3(BJ) single point of a clean slab, with the search for lower states, in the DFT code (60 atoms): 29 s on one H200.", "HSE06+D3(BJ) states of a free atom in the DFT code (1 atoms): 35 s on 8 vCPUs (AMD EPYC 9755).", "HSE06+D3(BJ) single point of a clean slab, for its band edges, in the DFT code (60 atoms): 9 s on one H200.", "HSE06+D3(BJ) single points, with the search for lower states, in the DFT code (61 atoms): 82 s on one H100.", "r²SCAN+rVV10 points that settle a minimum, and its search for lower states, in the DFT code (61 atoms): 25 s on one H100.", "rev-vdW-DF2 points that settle a minimum, and its search for lower states, in the DFT code (61 atoms): 25 s on one H100."]}